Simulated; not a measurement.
{"formula": "WFeRhPt", "space_group": "I-4m2", "property": "optical response and colour of a metal", "method": {"name": "r²SCAN", "program": "dft", "known_error": "In our tests on 21 metals, its reflectance near 633 nm missed the measured one by 4 percentage points in the median, but by 19 to 28 in copper, TiN and AuAl₂, and in an earlier test by 38 in VN."}, "notes": ["The spectrum is that of independent particles, without local fields or spin–orbit coupling. The free electrons' damping isn't calculated, but taken as 0.1 eV. The transitions between bands are smeared by 0.1 eV, and their lifetimes, which would smooth peaks and dips, are left out.", "A reflectance is a flat surface's at normal incidence, and the colour is that of its mirror reflection in daylight. They and ε are means over polarisations. The film is free-standing and has that mean ε, and the sunlight is AM1.5G. The sphere is far smaller than the wavelength, and a value for a range is a mean over photon energy.", "These are the figures of the magnetic order that is given, and can change much with that order. The plasma energy and colour can be far off if the moments are false.", "The lowest plasmon is taken as the first energy at which ε₁ rises through zero with an ε₂ under 2, or under 5 if that zero is sharp.", "The remaining notes are on the crystal's structure and ground state.", "r²SCAN puts the magnetic metals Cr, Fe and Co too low in energy beside many of their compounds, so one that has been made can seem unstable, most of all where that element is among its competing phases.", "r²SCAN can give a metal moments that are too large, or that the real one lacks, and can choose the wrong order."], "values": {"unscreened_plasma_energy_of_free_electrons_eV": 4.92, "least_unscreened_plasma_energy_over_polarisations_eV": 4.83, "polarisation_of_plasmon_and_onset": "none, as they are those of the mean ε", "lowest_plasmon_eV": null, "interband_onset_eV": null, "reflectance_percent": {"450 nm": 58, "550 nm": 58, "633 nm": 58, "650 nm": 58}, "permittivity_at_633_nm": {"ε1": 9.6, "ε2": 34}, "interband_ε2": {"0.5 eV": 19, "0.75 eV": 29, "1 eV": 34, "1.25 eV": 32, "1.5 eV": 33, "2 eV": 33, "3 eV": 28, "5 eV": 9.9}, "colour_CIELAB": {"L*": 81, "a*": 0, "b*": 0, "C*": 0}, "sunlight_absorbed_by_an_opaque_piece_percent": 41, "daylight_through_a_10_nm_film_percent": 13, "width_of_hyperbolic_range_eV": 0.0, "absorption_of_a_small_sphere_in_water_um2_per_um3": {"400 to 700 nm": 7.7, "700 to 1350 nm": 3.5}, "mean_interband_ε2_from_800_to_2500_nm": 30}, "structure": {"cell": {"a": 3.833, "c": 7.676}, "sites": [["W", "2a", 0, 0, 0], ["Fe", "2b", 0, 0, 0.5], ["Rh", "2c", 0, 0.5, 0.25], ["Pt", "2d", 0, 0.5, 0.75]], "relaxed_in": "r²SCAN", "starting_structure": "a calculated one from the Alexandria database"}, "ground_state": {"method": "r²SCAN", "program": "dft", "energy_above_hull_meV_per_atom": 34, "magnetic_order": "ferromagnetic"}, "notes_on_the_results": {"notes": ["The free electrons' plasma energy is 4.92 eV (5.0 across c and 4.8 along c). The mean ε₁ first rises through zero at 0.70 eV, but with an ε₂ of 33 that is too damped to count as a plasmon. The mean ε has no plasmon up to 24 eV.", "Up to 8 eV, the mean ε₂ of the transitions between bands has a local peak of 34 at 1.0 eV. It is already over 1 at 0.3 eV, the lowest energy that is looked at, so no onset is given.", "At 633 nm, depending on the polarisation, it reflects 61% across c and 53% along c, a contrast of 8 points.", "The absorption of a small sphere of it in water has no strong, clear peak between 0.5 and 5 eV, but rises to 49 μm² per μm³ by 5 eV. The sphere's plasmon needs ε₁ near −3.5 and a small ε₂.", "From 2.73 eV to 3.62 eV, ε₁ is negative for one polarisation and positive for another, and that is the widest of several such stretches. But to count as hyperbolic it has to be larger in size than ε₂ in both, and no such range is 0.05 eV wide. Within that stretch it comes nearest at 3.40 eV, where ε is −5.1 + 27i across c and 5.6 + 28i along c."]}, "run_times": {"this_property": ["r²SCAN single point with independent-particle optics (4 atoms, 3,456 k-points, 74 bands, k·p interpolation between the k-points, spin-polarised): 3.0 min on 4 vCPUs (AMD EPYC)."]}}